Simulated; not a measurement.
{"material": "P6/mmm YbSi₂(11-21) on P4/mbm Nb₃Si₂(110)", "family": "joints between two conductors", "design": {"substrate": "Nb3Si2", "film": "YbSi2", "fit": 1}, "method": "One abrupt interface between two stoichiometric slabs in vacuum, at 0 K, with the film strained to the substrate. Indices are on the axes of each space group's standard setting. Each crystal was relaxed beforehand in r²SCAN+rVV10 in VASP. The learned potential PET-MAD ranked its faces and endings, and with D3 chose the arrangement, and but for magnetic metals and some other magnets set the film's thinning and inner displacements and each slab's far face, which DFT holds as they are. r²SCAN+rVV10 in our DFT code (PAW, 480 eV, dipole correction) relaxed up to 6 Å on each side of the interface, and the same atoms of each slab alone, for up to three pairs of endings. The values are those of the pair with the highest work of separation less the cost of its two cuts, which is the potential's less what the bare slabs gain in DFT.", "check_against_measurements": {"summary": "The works were compared with published values for 30 pairs. The 6 pairs of solid elements, whose values rest on estimated surface energies, were 0.27 J/m² off (root mean square), but the 24 of a metal on a carbide, nitride or boride, mostly measured as liquid drops and then raised by 28% (the median by which the solid metals' calculated surface energies exceed their liquids' measured surface tensions), were 1.3 J/m² too high on average, and their differences hardly beat predicting none (1.15 against 1.26 J/m²). The work functions of 41 faces, nearly all of elements, were 0.31 eV off, and 0.11 eV too low on average. Works between other compounds, and the distance, are unchecked. About a fifth of the library was added after this comparison: most of its magnets, ordered alloys and semimetals, every crystal of over 24 atoms, and those with Pr, Nd or a noble gas.", "properties": {"work of separation": {"bar": "missed, with an error in a change of 1.18 J/m², against a bar of 0.45 and 1.44 for predicting no change", "least_change_taken_as_resolved": "1.45 J/m²"}, "contact potential": {"bar": "missed, with an error in a change of 0.41 eV, against a bar of 0.30 and 0.82 for predicting no change", "least_change_taken_as_resolved": "0.45 eV"}}}, "warnings": ["Nothing tests how far the two crystals would react in time, or whether this interface could be grown. Other faces, endings or oxygen contents can give very different values."], "caution": "Some of these results are doubtful; see the notes after them.", "substrate": {"formula": "Nb3Si2", "space_group": "P4/mbm", "lattice_lengths_A": [6.72, 6.72, 3.497], "face": "(110)", "cells_in_the_ending": 1, "outer_planes_before_relaxing": "Si, Nb at 0.4 Å, Nb₂ at 1.2 Å, Nb at 1.9 Å", "on_the_relaxed_bare_face": "each element's outermost atom lies at a depth of 0.0 Å for Si and 0.6 Å for Nb", "bare_work_function_eV": 4.61}, "film": {"formula": "YbSi2", "space_group": "P6/mmm", "lattice_lengths_A": [3.996, 3.996, 4.191], "face": "(11-21)", "cells_in_the_ending": 1, "outer_planes_before_relaxing": "Si₂, Yb at 0.9 Å, Si₂ at 1.8 Å, Yb at 2.7 Å", "on_the_relaxed_bare_face": "each element's outermost atom lies at a depth of 0.0 Å for Si and 0.8 Å for Yb", "note": "The lattice lengths are the unstrained crystal's, and the bare levels the strained film's.", "bare_work_function_eV": 4.81}, "fit": "2 cells of YbSi₂(11-21) on 2 of Nb₃Si₂(110), with [1-100] along [001], in 66.5 Å² and 102 atoms; the film is strained by +2.3% and +1.1% in the plane and −1.2% along its normal", "values": {"work_of_separation_J_per_m2": 3.31, "shortest_distance_across_A": 2.49, "contact_potential_eV": 0.2}, "standard_errors": {}, "definitions": {"work_of_separation_J_per_m2": "The energy to part the interface into two relaxed slabs, with the film still strained.", "shortest_distance_across_A": "The shortest distance between an atom of the substrate and one of the film.", "contact_potential_eV": "The film's work function less the substrate's, on the bare faces that join."}, "search": ["the learned potential PET-MAD, with D3's dispersion, relaxed 64 placings of 6 pairs of endings, and has a work of separation of 3.38 J/m² for this one", "Nb₃Si₂ ends, before relaxing and in one cell of its face, in Si, Nb at 0.4 Å, Nb₂ at 1.2 Å, Nb at 1.9 Å", "YbSi₂ ends, before relaxing and in one cell of its face, in Si₂, Yb at 0.9 Å, Si₂ at 1.8 Å, Yb at 2.7 Å", "the potential has no spin, and was given Ca in place of Yb"], "other_endings": ["in the same DFT with YbSi₂ ending in Yb, Si₂ at 0.9 Å, Yb at 1.8 Å, Si₂ at 2.7 Å, which ranks 0.59 J/m² behind: contact potential −1.72 eV and work of separation 2.74 J/m², with a bare work function of 2.89 eV for YbSi₂ and Si–Si nearest across (its joined cell's furthest atom, of Yb, moved 0.72 Å; less sure, for the start of a reaction or of mixing)", "in the same DFT with Nb₃Si₂ ending in NbSi, Si at 1.2 Å, Nb at 1.6 Å, Nb₂ at 2.4 Å (the cut goes through a plane of Nb₂Si₂, and leaves it partly filled, with NbSi), which ranks 0.89 J/m² behind: contact potential +0.30 eV and work of separation 2.47 J/m², with a bare work function of 4.51 eV for Nb₃Si₂ and Si–Si nearest across (its joined cell's furthest atom, of Si, moved 1.41 Å; less sure, for a rearranged joined cell and the start of a reaction or of mixing)"], "bonding": "shortest distance across 2.49 Å (Si–Si, the film's atom first); contacts within 1.17 times their covalent radii and 0.7 Å of both atoms' shortest: Si–Si 4.5 per nm² at 2.49–2.58 Å, Si–Nb 18.1 per nm² at 2.54–3.20 Å, Yb–Si 3.0 per nm² at 2.93–3.09 Å, Yb–Nb 3.0 per nm² at 3.22–3.25 Å", "structure": {"cell_A": [[6.995, 0.0, 0.0], [0.0, 9.503, 0.0], [0.0, 0.0, 40.32]], "symbols": "Nb Nb Si Si Si Nb Nb Nb Nb Si Nb Nb Si Si Si Nb Nb Nb Nb Si Nb Nb Si Si Si Nb Nb Nb Nb Si Nb Nb Si Si Si Nb Nb Nb Nb Si Nb Nb Si Si Si Nb Nb Nb Nb Si Nb Nb Si Si Si Nb Nb Nb Nb Si Yb Si Si Yb Si Si Yb Si Si Yb Si Si Yb Si Si Yb Si Si Yb Si Si Yb Si Si Yb Si Si Yb Si Si Yb Si Si Yb Si Si Yb Si Si Yb Si Si", "substrate_atoms": 60, "positions_from_the_learned_potential_A": [[1.75, 4.08, 7.74], [1.75, 0.67, 7.74], [6.99, 5.94, 7.34], [0.0, 8.32, 7.34], [6.99, 2.38, 8.56], [1.75, 7.13, 9.05], [6.99, 0.0, 9.82], [6.99, 4.75, 9.82], [1.75, 2.38, 10.6], [6.99, 7.13, 10.98], [1.75, 8.76, 12.19], [1.75, 5.5, 12.19], [0.0, 1.17, 12.19], [0.0, 3.58, 12.19], [0.0, 7.13, 13.4], [1.75, 2.38, 13.82], [0.0, 4.75, 14.56], [0.0, 0.0, 14.56], [1.75, 7.14, 15.32], [0.0, 2.37, 15.7], [1.75, 4.02, 16.86], [1.76, 0.74, 16.89], [6.97, 5.95, 16.94], [6.98, 8.33, 16.98], [6.97, 2.35, 18.05], [1.74, 7.12, 18.57], [6.99, 9.48, 19.36], [6.97, 4.74, 19.23], [1.77, 2.47, 19.77], [0.16, 7.09, 20.64], [5.25, 4.08, 7.74], [5.25, 0.67, 7.74], [3.5, 5.94, 7.34], [3.5, 8.32, 7.34], [3.5, 2.38, 8.56], [5.25, 7.13, 9.05], [3.5, 0.0, 9.82], [3.5, 4.75, 9.82], [5.25, 2.38, 10.6], [3.5, 7.13, 10.98], [5.25, 8.76, 12.19], [5.25, 5.5, 12.19], [3.5, 1.17, 12.19], [3.5, 3.58, 12.19], [3.5, 7.13, 13.4], [5.25, 2.38, 13.82], [3.5, 4.75, 14.56], [3.5, 0.0, 14.56], [5.25, 7.15, 15.32], [3.5, 2.37, 15.71], [5.25, 4.01, 16.87], [5.26, 0.73, 16.89], [3.52, 5.95, 16.94], [3.51, 8.33, 16.98], [3.57, 2.36, 18.07], [5.24, 7.15, 18.74], [3.52, 0.0, 19.34], [3.46, 4.76, 19.25], [5.31, 2.37, 19.94], [3.28, 7.13, 20.65], [1.47, 9.14, 32.98], [3.77, 1.61, 32.41], [6.17, 1.61, 32.41], [1.47, 3.62, 31.42], [0.3, 0.87, 30.47], [2.64, 0.87, 30.47], [1.47, 7.47, 29.6], [0.31, 4.68, 28.69], [2.64, 4.67, 28.7], [1.47, 1.89, 27.78], [3.81, 3.82, 26.89], [6.13, 3.82, 26.89], [1.52, 5.82, 25.91], [0.34, 3.17, 25.05], [2.62, 2.85, 25.19], [1.51, 0.19, 24.27], [3.89, 2.22, 23.35], [6.19, 1.92, 23.5], [0.92, 4.29, 22.33], [0.33, 1.25, 21.59], [2.77, 0.99, 21.6], [4.97, 4.39, 32.98], [0.27, 6.36, 32.41], [2.67, 6.37, 32.41], [4.97, 8.38, 31.42], [3.8, 5.62, 30.47], [6.14, 5.62, 30.47], [4.97, 2.72, 29.6], [3.8, 9.43, 28.69], [6.13, 9.42, 28.7], [4.97, 6.64, 27.78], [0.31, 8.58, 26.89], [2.63, 8.58, 26.89], [4.99, 1.02, 26.07], [3.84, 7.82, 24.97], [6.18, 7.68, 25.02], [4.92, 5.0, 24.17], [0.41, 7.03, 23.13], [2.74, 6.83, 23.09], [5.13, 8.81, 22.26], [3.56, 3.54, 21.5], [5.25, 5.37, 21.05]], "relaxed_positions_A": [[1.75, 4.08, 7.74], [1.75, 0.67, 7.74], [6.99, 5.94, 7.34], [0.0, 8.32, 7.34], [6.99, 2.38, 8.56], [1.75, 7.13, 9.05], [6.99, 0.0, 9.82], [6.99, 4.75, 9.82], [1.75, 2.38, 10.6], [6.99, 7.13, 10.98], [1.75, 8.76, 12.19], [1.75, 5.5, 12.19], [0.0, 1.17, 12.19], [0.0, 3.58, 12.19], [0.0, 7.13, 13.4], [1.75, 2.38, 13.82], [0.0, 4.75, 14.56], [0.0, 0.0, 14.56], [1.75, 7.15, 15.32], [0.0, 2.37, 15.73], [1.75, 4.02, 16.87], [1.76, 0.74, 16.92], [6.98, 5.94, 16.95], [6.99, 8.35, 16.98], [6.97, 2.37, 18.11], [1.75, 7.12, 18.56], [6.98, 9.47, 19.39], [6.97, 4.75, 19.3], [1.78, 2.46, 19.83], [0.16, 7.09, 20.67], [5.25, 4.08, 7.74], [5.25, 0.67, 7.74], [3.5, 5.94, 7.34], [3.5, 8.32, 7.34], [3.5, 2.38, 8.56], [5.25, 7.13, 9.05], [3.5, 0.0, 9.82], [3.5, 4.75, 9.82], [5.25, 2.38, 10.6], [3.5, 7.13, 10.98], [5.25, 8.76, 12.19], [5.25, 5.5, 12.19], [3.5, 1.17, 12.19], [3.5, 3.58, 12.19], [3.5, 7.13, 13.4], [5.25, 2.38, 13.82], [3.5, 4.75, 14.56], [3.5, 0.0, 14.56], [5.25, 7.15, 15.32], [3.5, 2.37, 15.73], [5.25, 4.03, 16.89], [5.26, 0.74, 16.91], [3.51, 5.94, 16.94], [3.51, 8.35, 16.97], [3.57, 2.37, 18.11], [5.24, 7.15, 18.69], [3.56, 0.01, 19.37], [3.49, 4.77, 19.28], [5.31, 2.41, 20.02], [3.29, 7.14, 20.66], [1.41, 9.3, 32.84], [3.71, 1.77, 32.28], [6.11, 1.77, 32.28], [1.41, 3.78, 31.29], [0.24, 1.03, 30.34], [2.59, 1.03, 30.34], [1.41, 7.63, 29.47], [0.25, 4.83, 28.56], [2.58, 4.83, 28.57], [1.41, 2.04, 27.65], [3.75, 3.98, 26.76], [6.07, 3.98, 26.76], [1.44, 5.89, 25.87], [0.26, 3.1, 25.03], [2.56, 2.94, 25.09], [1.44, 0.23, 24.23], [3.79, 2.14, 23.28], [6.1, 1.99, 23.38], [0.83, 4.25, 22.37], [0.33, 1.22, 21.61], [2.68, 0.78, 21.66], [4.91, 4.55, 32.84], [0.21, 6.52, 32.28], [2.61, 6.52, 32.28], [4.91, 8.53, 31.29], [3.74, 5.78, 30.34], [6.08, 5.78, 30.34], [4.91, 2.88, 29.47], [3.75, 9.58, 28.56], [6.08, 9.58, 28.57], [4.91, 6.79, 27.65], [0.25, 8.73, 26.76], [2.57, 8.73, 26.76], [4.94, 1.13, 25.97], [3.75, 7.86, 24.88], [6.1, 7.78, 24.97], [4.87, 4.98, 24.13], [0.33, 6.95, 23.16], [2.71, 6.77, 23.06], [5.12, 8.78, 22.25], [3.48, 3.73, 21.6], [5.25, 5.41, 21.13]], "largest_force_eV_per_A": 0.035}, "notes_on_the_results": {"warnings": ["The joined cell has rearranged, moving an atom of Si in YbSi₂ by 2.4 Å, and another search could end elsewhere.", "The crystals have begun to react or mix, and the values include that. These atoms have lost at least half of their shortest bonds to their own crystal, and are bonded to the other: 1 Si of YbSi₂ (from Si to Si)."]}, "run_times": ["structure search with the learned potential PET-MAD and D3 (102 atoms): 412 s on 16 vCPUs (AMD EPYC).", "r²SCAN+rVV10 relaxation of a slab in our DFT code, 5 runs (42 to 102 atoms): 132 to 995 s each on 16 vCPUs (AMD EPYC, Intel Xeon).", "r²SCAN+rVV10 single point of a slab in our DFT code, 5 runs (42 to 102 atoms): 98 to 1,667 s each on 16 vCPUs (AMD EPYC, Intel Xeon).", "r²SCAN+rVV10 relaxation of a slab in our DFT code, 2 runs (60 atoms): 39 to 93 s each on 16 vCPUs (AMD EPYC, Intel Xeon).", "r²SCAN+rVV10 single point of a slab in our DFT code, 2 runs (60 atoms): 46 to 53 s each on 16 vCPUs (AMD EPYC)."]}